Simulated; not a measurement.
{"material": "Cs", "space_group": "P6_3/mmc (194)", "method": "Plane-wave PAW DFT in our DFT code, on a perfect, fully ordered crystal, which may really be disordered, or stable only at another pressure or temperature. The main method, r²SCAN, relaxed it at 0 K within its space group, and searched its primitive cell for a lower electronic or magnetic state. Its Fermi surface is in r²SCAN, PBEsol, LAK (the meta-GGA of Lebeda, Aschebrock and Kümmel), HSE06 and r²SCAN with spin–orbit coupling, all from that structure and any moments, with no further search. Spin–orbit coupling is left out unless it's named. The interpolated bands were cut into sheets at a row of energies, for a thermal mean at 295 K, and Chambers's formula was summed over the electrons' semiclassical orbits on them, without magnetic breakdown. Except in any section on phonons, the scattering isn't calculated. Every state is assumed to have either the same mean free path λ or the same relaxation time, whose size then cancels from the weak-field Hall coefficient.", "definitions": "The Hall tensor R is that of E = (R B) × J, and is negative for electrons. Its mean is a third of its trace. The Hall density is 1/|eR|, from that mean, and counts the carriers only for a single round pocket. ρλ is the resistivity times an equal path, and its mean is that of the mean conductivity. The Hall mobility is the size of the mean R over the mean resistivity, so in an anisotropic metal it mixes directions. It's left out where the anisotropy is extreme, or puts it above the mobility for every choice of axes. The ballistic conductance is per area of the named plane. x lies along a, y in the plane of a and b, and z at right angles to both.", "tests": "Our tests, as shares of a Hall tensor's largest component (or of 0.5e-10 m³/C, if that is more), for assumed scattering: in the main method, finer meshes and sheets moved about 4,000 metals' tensors at 0 K by a median 0.3%, about one in 100 by over 10%, and the worst by 56%. Our own sum over the triangles stands in for the orbits where the usual sheets failed, where ρλ differs over tenfold between directions, or where the tensors at 0 and 295 K lie very far apart. In PBEsol, VASP with BoltzTraP2 repeated 131 cells of up to 8 atoms within a median 2.5% for equal paths and 5% for equal times, though a tenth were over about 20% off, and the worst 73%. The finer settings moved the mean transverse magnetoresistance at 100 T nm by a median 0.3% of itself and up to 20%, where it's over 0.001%. HSE06's k-mesh is twice as coarse as the others', and neither it nor the phonons' meshes were tested.", "lab_check": "Our Hall coefficients missed their lab check, which was fixed beforehand for equal paths. In 16 nonmagnetic elements at room temperature, the main method's differed from the measured ones by a median 59%, and had the wrong sign in 5 of the 14 that aren't near zero. For equal times they differed by 41%, with one of those signs wrong and another value near zero, and with the phonons' own scattering by 24% (in 15), with none wrong. Most of the measurements were taken at second hand, and one doubtful one was left out.", "series": ["Elemental metals: Hall coefficients"], "doubts": ["Some of these results are doubtful; see the notes after them."], "with_the_phonons'_scattering": {"method": "The linearised Boltzmann equation was solved at 295 K, at each functional's own 0 K lattice and without spin–orbit coupling, with harmonic phonons and their couplings from density-functional perturbation theory. It leaves out thermal expansion, anharmonicity, defects and all other scattering. The mean free path is ρλ over the resistivity, averaged over three axes.", "by_method": {"r²SCAN": {"Hall_coefficient_1e-10_m3_C": {"field along a": -7.81, "field along c": -7.46, "mean": -7.69}, "resistivity_uohm_cm": {"along a": 7.24, "along c": 7.13, "mean": 7.21}, "mean_free_path_nm": 44.2, "Hall_mobility_cm2_V_s": 110.0, "cell_lengths_A": [5.606, 5.606, 9.147]}, "PBEsol": {"Hall_coefficient_1e-10_m3_C": {"field along a": -6.38, "field along c": -3.84, "mean": -5.54}, "resistivity_uohm_cm": {"along a": 27.0, "along c": 25.5, "mean": 26.5}, "mean_free_path_nm": 11.4, "Hall_mobility_cm2_V_s": 21.0, "cell_lengths_A": [5.368, 5.368, 8.74]}, "RPBE": {"Hall_coefficient_1e-10_m3_C": {"field along a": -8.17, "field along c": -7.06, "mean": -7.8}, "resistivity_uohm_cm": {"along a": 26.2, "along c": 25.0, "mean": 25.8}, "mean_free_path_nm": 13.0, "Hall_mobility_cm2_V_s": 30.0, "cell_lengths_A": [5.725, 5.725, 9.318]}}, "the_resistivity's_lab_check": "This method passed its lab check on elemental metals. At room temperature the main method differed from the measured phonon-limited resistivities of 7 nonmagnetic cubic metals by 8% on average (6 too low), and gave no value for one hexagonal one. In the one magnet, whose scattering by spins it leaves out, it was 55% too low. It differed from less certain values for Ru by 13% on average (all too low)."}, "Hall_coefficient_at_295_K_for_assumed_scattering_1e-10_m3_C": {"r²SCAN": {"equal_mean_free_paths": {"field along a": -7.45, "field along c": -6.78, "mean": -7.23}, "equal_relaxation_times": {"field along a": -7.68, "field along c": -7.3, "mean": -7.55}}, "PBEsol": {"equal_mean_free_paths": {"field along a": -6.34, "field along c": -4.21, "mean": -5.63}, "equal_relaxation_times": {"field along a": -7.48, "field along c": -6.25, "mean": -7.07}}, "LAK": {"equal_mean_free_paths": {"field along a": -7.43, "field along c": -6.66, "mean": -7.17}, "equal_relaxation_times": {"field along a": -7.67, "field along c": -7.2, "mean": -7.51}}, "HSE06": {"equal_mean_free_paths": {"field along a": -7.1, "field along c": -5.81, "mean": -6.67}, "equal_relaxation_times": {"field along a": -7.64, "field along c": -7.06, "mean": -7.45}}, "r²SCAN with spin–orbit coupling": {"equal_mean_free_paths": {"field along a": -7.49, "field along c": -6.81, "mean": -7.26}, "equal_relaxation_times": {"field along a": -7.74, "field along c": -7.32, "mean": -7.6}}}, "its_mean_for_equal_paths": {"sign": "All 5 methods with a value have it negative, though they share that assumption.", "range_across_methods_1e-10_m3_C": 1.63, "as_percent_of_their_mean_size": 24.0}, "from_that_mean": {"r²SCAN": {"sign": "as of electrons", "Hall_density_1e22_per_cm3": 0.864, "Hall_density_per_atom": 1.07, "Hall_mobility_for_each_nm_of_path_cm2_V_s": 2.27}, "PBEsol": {"sign": "as of electrons", "Hall_density_1e22_per_cm3": 1.11, "Hall_density_per_atom": 1.38, "Hall_mobility_for_each_nm_of_path_cm2_V_s": 1.73}, "LAK": {"sign": "as of electrons", "Hall_density_1e22_per_cm3": 0.87, "Hall_density_per_atom": 1.08, "Hall_mobility_for_each_nm_of_path_cm2_V_s": 2.25}, "HSE06": {"sign": "as of electrons", "Hall_density_1e22_per_cm3": 0.936, "Hall_density_per_atom": 1.17, "Hall_mobility_for_each_nm_of_path_cm2_V_s": 2.08}, "r²SCAN with spin–orbit coupling": {"sign": "as of electrons", "Hall_density_1e22_per_cm3": 0.86, "Hall_density_per_atom": 1.07, "Hall_mobility_for_each_nm_of_path_cm2_V_s": 2.28}}, "by_band_in_r²SCAN_for_equal_paths": {"about": "The bands near the Fermi level, upwards in energy, but for those with next to no part. Two that a screw axis sticks together on a face of the zone count as one.", "bands": [{"percent_of_the_conductivity": 100.0, "part_of_the_mean_Hall_coefficient_1e-10_m3_C": -7.23}]}, "magnetoresistance": {"about": "The rise of the resistivity in a field, in % and to no finer than 0.001, for equal paths. It depends only on the field times the path. A mean is over fields and currents along x, y and z. These values have no lab check.", "transverse_mean": {"r²SCAN": {"100 T nm": 0.1, "1000 T nm": 1.7}, "PBEsol": {"100 T nm": 0.3, "1000 T nm": 6.5}, "LAK": {"100 T nm": 0.11, "1000 T nm": 1.9}, "HSE06": {"100 T nm": 0.19, "1000 T nm": 3.3}, "r²SCAN with spin–orbit coupling": {"100 T nm": 0.89, "1000 T nm": 12.0}}, "longitudinal_mean": {"r²SCAN": {"100 T nm": 0.039, "1000 T nm": 0.62}, "PBEsol": {"100 T nm": 0.11, "1000 T nm": 2.2}, "LAK": {"100 T nm": 0.041, "1000 T nm": 0.67}, "HSE06": {"100 T nm": 0.074, "1000 T nm": 1.2}, "r²SCAN with spin–orbit coupling": {"100 T nm": 0.042, "1000 T nm": 0.59}}, "in_r²SCAN_at_100_T_nm": {"field along x": {"current along x": 0.058, "current along y": 0.099, "current along z": 0.027}, "field along y": {"current along x": 0.1, "current along y": 0.046, "current along z": 0.026}, "field along z": {"current along x": 0.19, "current along y": 0.19, "current along z": 0.013}}}, "Fermi_surface": {"r²SCAN": {"rho_lambda_1e-16_ohm_m2": {"along a": 32.0, "along c": 31.7, "mean": 31.9}, "mean_speed_1e5_m_s": 6.28, "ballistic_conductance_1e15_S_m2": {"(0001)": 0.236, "(10-10)": 0.233, "(11-20)": 0.239, "(10-11)": 0.233}}, "PBEsol": {"rho_lambda_1e-16_ohm_m2": {"along a": 32.9, "along c": 32.1, "mean": 32.6}, "mean_speed_1e5_m_s": 5.65, "ballistic_conductance_1e15_S_m2": {"(0001)": 0.236, "(10-10)": 0.227, "(11-20)": 0.236, "(10-11)": 0.224}}, "LAK": {"rho_lambda_1e-16_ohm_m2": {"along a": 32.0, "along c": 31.7, "mean": 31.9}, "mean_speed_1e5_m_s": 6.29, "ballistic_conductance_1e15_S_m2": {"(0001)": 0.236, "(10-10)": 0.233, "(11-20)": 0.239, "(10-11)": 0.232}}, "HSE06": {"rho_lambda_1e-16_ohm_m2": {"along a": 32.3, "along c": 31.7, "mean": 32.1}, "mean_speed_1e5_m_s": 6.68, "ballistic_conductance_1e15_S_m2": {"(0001)": 0.237, "(10-10)": 0.231, "(11-20)": 0.238, "(10-11)": 0.23}}, "r²SCAN with spin–orbit coupling": {"rho_lambda_1e-16_ohm_m2": {"along a": 32.0, "along c": 31.8, "mean": 31.9}, "mean_speed_1e5_m_s": 6.27, "ballistic_conductance_1e15_S_m2": {"(0001)": 0.235, "(10-10)": 0.233, "(11-20)": 0.239, "(10-11)": 0.233}}}, "at_0_K": {"Hall_coefficient_1e-10_m3_C": {"r²SCAN": {"equal_mean_free_paths": {"field along a": -7.76, "field along c": -7.76, "mean": -7.76}, "equal_relaxation_times": {"field along a": -7.66, "field along c": -7.41, "mean": -7.58}}}, "largest_change_of_a_component_with_finer_meshes_and_sheets_in_r²SCAN": {"equal_mean_free_paths": {"1e-10_m3_C": 0.004, "percent_of_the_largest_component": 0.0}, "equal_relaxation_times": {"1e-10_m3_C": 0.003, "percent_of_the_largest_component": 0.0}}}, "copper_calculated_likewise": {"Hall_coefficient_at_295_K_1e-10_m3_C": {"with_the_phonons'_scattering": {"r²SCAN": -0.399, "PBEsol": -0.389, "RPBE": -0.477}, "equal_mean_free_paths": {"r²SCAN": -0.357, "PBEsol": -0.358, "LAK": -0.35, "HSE06": -0.375}, "equal_relaxation_times": {"r²SCAN": -0.452, "PBEsol": -0.453, "LAK": -0.444, "HSE06": -0.472}}, "transverse_magnetoresistance_at_100_T_nm_percent": {"r²SCAN": 0.027, "PBEsol": 0.027, "LAK": 0.027, "HSE06": 0.028}}, "structure_in_r²SCAN": {"conventional_cell": {"lengths_A": [5.606, 5.606, 9.1471], "angles_deg": [90.0, 90.0, 120.0]}, "primitive_vectors_A": [[5.606, 0.0, 0.0], [-2.803, 4.855, 0.0], [0.0, 0.0, 9.1471]], "fractional_sites": [["Cs", 0.3333, 0.6667, 0.25], ["Cs", 0.6667, 0.3333, 0.75]]}, "notes_on_the_results": {"doubts": ["In r²SCAN the search found a spin-polarised state 1 meV an atom lower, with next to no net moment on any atom. It wasn't taken, so the values are those of the state without spin. r²SCAN tends to overstate metals' magnetism, so the real crystal may have no such state."]}, "run_times": ["r²SCAN relaxation of the crystal, with a search for lower electronic states, in our DFT code (2 atoms): 130 s on 32 vCPUs (Intel Xeon).", "r²SCAN Fermi sheets at 295 K, with their orbits in a magnetic field, in our DFT code (2 atoms): 15 s on 16 vCPUs (AMD EPYC).", "r²SCAN Fermi sheets at 0 K, with their orbits in a magnetic field, in our DFT code, 2 runs (2 atoms): 6 to 15 s each on 16 vCPUs (AMD EPYC).", "PBEsol Fermi sheets at 295 K, with their orbits in a magnetic field, in our DFT code (2 atoms): 12 s on 16 vCPUs (AMD EPYC).", "LAK Fermi sheets at 295 K, with their orbits in a magnetic field, in our DFT code (2 atoms): 15 s on 16 vCPUs (AMD EPYC).", "HSE06 Fermi sheets at 295 K, with their orbits in a magnetic field, in our DFT code (2 atoms): 24 s on 16 vCPUs (AMD EPYC).", "r²SCAN with spin–orbit coupling Fermi sheets at 295 K, with their orbits in a magnetic field, in our DFT code (2 atoms): 95 s on 16 vCPUs (AMD EPYC).", "r²SCAN phonons and their Hall coefficient, in our DFT code (2 atoms): 149 s on 32 vCPUs (AMD EPYC).", "PBEsol relaxation of the crystal, with a search for lower electronic states, in our DFT code (2 atoms): 15 s on 32 vCPUs (AMD EPYC).", "PBEsol phonons and their Hall coefficient, in our DFT code (2 atoms): 96 s on 32 vCPUs (Intel Xeon).", "RPBE relaxation of the crystal, with a search for lower electronic states, in our DFT code (2 atoms): 32 s on 32 vCPUs (AMD EPYC 9755).", "RPBE phonons and their Hall coefficient, in our DFT code (2 atoms): 181 s on 32 vCPUs (Intel Xeon)."]}